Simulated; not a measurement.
{"step": "Zr(Cp)* → Zr(cyclo[CCHCHCHCH])* + H*", "abbreviations": {"Cp": "cyclopentadienyl, C5H5"}, "face": "ZrSi₂(021)", "about": "Part of a network of reactions for the thermal atomic layer deposition of ZrSi2 on itself. The slab was cut from the crystal at rev-vdW-DF2's lattice (a = 3.698, b = 14.789, c = 3.674 Å), and is 8.9 Å thick, with its lowest 56% of atoms held and Si outermost. In rev-vdW-DF2 it had the lowest surface energy, by only 2.8%, of 36 endings of 9 low-index faces that aren't polar, each in its smallest cell, at chemical potentials midway between those of the film's equilibria with its two neighbouring solids. In rev-vdW-DF2's tests of this slab with Cl, CO and an adatom, a finer k-mesh than the energies' moved an energy of adsorption by up to 0.02 eV (1.3%), a wider cell (where the site was the same) by 0.03 eV (2.3%), and more held layers by 0.10 eV (7.1%), where the percentages are of those energies' mean size. By rev-vdW-DF2's static energies this ending would take up more Si even at the film's Si-poor limit, so a lone fragment here binds to a face that would probably be partly covered.", "method": "Plane-wave PAW DFT in our DFT code. rev-vdW-DF2 made the structures and vibrations, from starts that learned potentials proposed, and r²SCAN+rVV10, optB88-vdW and RPBE are single points on those structures. optB88-vdW is close kin to rev-vdW-DF2, so their agreement shows little, and RPBE has no dispersion, so it binds large fragments too weakly. A star marks what is adsorbed. Each fragment is alone in its cell on a clean face, where a film that grows is crowded and rough. Energies are electronic, with no zero-point energy unless they say so. The slab is Zr18Si36, with its lowest 30 atoms held, in a cell of 0.92 nm² by 25 Å, with a dipole correction. Its k-mesh is 2×2 shifted for structures and 3×3 for energies, which are extrapolated from a Gaussian smearing of 0.2 eV. Each energy had a search for lower electronic states. rev-vdW-DF2's also tested for a magnet, and the other methods have spin only where it found one. Wavenumbers are with the slab held still, so by the reduced mass the stretch of a bond to one of its atoms is too low, by up to about half where that atom is much the lighter. Reactants and products are each at their lowest found, and apart, from runs that aren't among those timed here. Atoms count as bonded within 1.22 times the sum of their covalent radii plus 0.1 Å, and hollows of different stacking aren't told apart.", "search": "The learned potential PET-MAD began 18 scans and 40 guesses with the bonds half made, and refined the lowest, which it also tried at 24 other places. Another learned potential climbed from 32 copies of the lowest tops. DFT tried 4 of the lowest paths, and a lower one may exist. Moves between sites and conformers are taken to be faster than the step. One calculator jumped between all these structures, which is the likely cause of any warning on its trajectory's energy.", "known_errors": ["Against 15 barriers of small molecules on Ru, Rh, Ir and NiAl, derived from measurements (three are those of functionals that match molecular beams, one of them RPBE), the mean absolute error was 0.41 eV (46% of the mean size) in rev-vdW-DF2, 0.50 (55%) in r²SCAN+rVV10, 0.35 (39%) in optB88-vdW and 0.16 (18%) in RPBE. On average rev-vdW-DF2 put the 7 from the gas 0.56 eV (77%) too low, the 5 splittings on the surface 0.29 eV (31%) too low and the 3 recombinations 0.28 eV (22%) too high. In rev-vdW-DF2, 29 differences between them of over 0.2 eV (0.87 on average) were 58% off, and 86% had the right sign. So rev-vdW-DF2 missed our pass mark (0.2 eV and 25%, with differences under 50% off and 85% right in sign). RPBE met it. Trends between faces are barely tested. No measured case had a halogen, a precursor or a large ligand, or was on Mo or a silicide.", "In all 26 whole reactions that were checked against tabulated enthalpies (of metal halides, carbonyls and RuO₄), all four methods put the way from the gaseous precursor to the film too far uphill, by a mean 1.6 to 1.9 eV a molecule (47% to 57% of the mean size). Their spread doesn't show this error, and how it's shared among the steps is unknown.", "A random 162 steps were searched again on PET-MAD alone, about three times as hard and from another seed. In rev-vdW-DF2 its top was over 0.1 eV lower (about 14% of a typical barrier) in 24, and that much higher in 11. Only 10 of the lower ones were converged saddles that lead to the products, and those were at most 0.5 eV lower.", "As a test of the program alone, VASP made r²SCAN+rVV10 single points on the same structures for 1099 steps of smaller fragments without spin. Its barriers differed from our DFT code's by a mean 0.004 eV (0.6% of their mean size), and by at most 0.03."], "outcome": "The top is a saddle that was converged on DFT's forces, with a negative curvature along its mode. DFT relaxations from its two sides gave the structures before and after it. Those could stop at 0.05 eV/Å, so either may be a shelf and no true minimum.", "top_above_the_reactants_eV": {"rev-vdW-DF2": 1.77, "r²SCAN+rVV10": 1.88, "optB88-vdW": 1.83, "RPBE": 2.05, "range": "0.28 eV, 15% of their mean size (0.11 eV without RPBE)"}, "reaction_energy_eV": {"rev-vdW-DF2": 0.34, "r²SCAN+rVV10": 0.32, "optB88-vdW": 0.43, "RPBE": 0.74, "range": "0.42 eV, 92% of their mean size (0.11 eV without RPBE)", "signs": "agree"}, "rates": {"about": "By transition-state theory, at kT/h over the highest in free energy of the top and the two sides, with no tunnelling, diffusion or count of equivalent paths. Where two fragments meet, a constant is per site, and is to be multiplied by both coverages. The adsorbate's atoms vibrate harmonically on a rigid slab, with imaginary modes and those under 50 cm⁻¹ raised to that, which understates the entropy of what is loosely bound.", "°C": [200, 300, 400], "forward": {"rev-vdW-DF2_zero_point_change_to_the_top_eV": -0.15, "rev-vdW-DF2_prefactor_over_the_top_at_300_°C_per_s": "8.2e+11", "log10_rate_constant_per_s": {"rev-vdW-DF2": [-5.3, -2.3, -0.1], "r²SCAN+rVV10": [-6.6, -3.3, -1.0], "optB88-vdW": [-6.0, -2.9, -0.6], "RPBE": [-8.4, -4.8, -2.3], "range": [3.1, 2.5, 2.2], "range_without_RPBE": [1.3, 1.0, 0.9]}}, "backward": {"rev-vdW-DF2_zero_point_change_to_the_top_eV": -0.01, "rev-vdW-DF2_prefactor_over_the_top_at_300_°C_per_s": "8.1e+12", "log10_rate_constant_per_s": {"rev-vdW-DF2": [-2.2, 0.4, 2.3], "r²SCAN+rVV10": [-3.6, -0.7, 1.3], "optB88-vdW": [-2.0, 0.6, 2.5], "RPBE": [-1.0, 1.5, 3.2], "range": [2.6, 2.2, 1.9], "range_without_RPBE": [1.6, 1.3, 1.2]}}}, "in_rev-vdW-DF2": {"apart": {"Zr(Cp)*": "Zr to 4 Si and 2 Zr", "Zr(cyclo[CCHCHCHCH])*": "Zr to 3 Si and 3 Zr; C to 1 Si", "H*": "H to 1 Si and 1 Zr"}, "along_the_path": {"before": {"eV_against_the_top_on_the_structures_mesh": -1.75, "parting_C4–H5_Å": 1.09, "bonded": "Zr to 4 Si and 2 Zr"}, "top": {"eV_against_the_top_on_the_structures_mesh": 0.0, "parting_C4–H5_Å": 2.03, "bonded": "Zr to 3 Si and 3 Zr; C to 1 Zr; H to 1 Si and 1 Zr"}, "after": {"eV_against_the_top_on_the_structures_mesh": -0.17, "parting_C4–H5_Å": 2.63, "bonded": "Zr to 3 Si and 3 Zr; C to 1 Zr; H to 1 Si and 1 Zr"}}, "at_the_top": {"bonds_to_the_slab_Å": {"Zr1–Si(s)": [2.6, 2.62, 2.87], "Zr1–Zr(s)": [3.33, 3.34, 3.38], "C4–Zr(s)": [2.48], "H5–Si(s)": [1.55], "H5–Zr(s)": [2.14]}, "own_bonds_Å": {"Zr1–C2": 2.45, "Zr1–C4": 2.33, "C2–C4": 1.44, "Zr1–C6": 2.43, "C4–C6": 1.45, "Zr1–C8": 2.54, "C6–C8": 1.42, "Zr1–C10": 2.55, "C2–C10": 1.42, "C8–C10": 1.42}, "bader_charge_e": -0.12, "bader_charges_e": {"Zr1": 1.42, "C2": -0.15, "C4": -0.48, "C6": -0.16, "C8": -0.17, "C10": -0.16}, "work_function_eV": {"clean": 4.95, "with_it": 4.15}, "d_band_centre_of_the_bonded_atoms_when_clean_eV": 1.3, "largest_move_of_a_slab_atom_Å": 0.38, "wavenumbers_cm-1": "148i 78 94 144 155 175 177 271 330 408 589 641 774 795 804 823 834 860 869 996 1020 1042 1096 1155 1267 1320 1379 1396 1721 3102 3107 3118 3129", "structure_Å": "Zr1 0.00 0.00 0.88; C2 2.08 0.07 2.16; H3 2.86 0.79 1.92; C4 1.89 -1.20 1.50; H5 2.20 -3.02 0.66; C6 0.83 -1.83 2.25; H7 0.44 -2.83 2.08; C8 0.31 -0.93 3.22; H9 -0.51 -1.12 3.91; C10 1.10 0.26 3.16; H11 0.98 1.14 3.80; Si(s) 0.02 -0.07 -1.99; Zr(s) 2.33 -1.57 -0.91; Zr(s) -0.53 2.58 -1.17; Zr(s) -2.63 -0.54 -1.17; Si(s) -0.50 -2.20 -0.46; Si(s) 1.81 1.24 -0.52; Si(s) 2.92 -4.27 0.08"}}, "run_times": ["a search for a fragment's poses with the learned potential PET-MAD (65 atoms): 750 s on 16 vCPUs (Intel Xeon).", "a search for a step's saddles with the learned potential PET-MAD (65 atoms): 446 s on 16 vCPUs (AMD EPYC).", "rev-vdW-DF2 search for a saddle and its ends in our DFT code, with the learned potential PET-MAD choosing the steps, 2 runs (65 atoms): 345 to 507 s each on 16 vCPUs (AMD EPYC, Intel Xeon).", "rev-vdW-DF2 relaxation of a slab in our DFT code (54 atoms): 18 s on 16 vCPUs (AMD EPYC).", "rev-vdW-DF2 single point on a slab in our DFT code, with a search for lower electronic states, 3 runs (54 to 65 atoms): 11 to 335 s each on 16 vCPUs (AMD EPYC, Intel Xeon).", "r²SCAN+rVV10 single point on a slab in our DFT code, with a search for lower electronic states, 2 runs (54 to 65 atoms): 105 to 151 s each on 16 vCPUs (AMD EPYC, Intel Xeon).", "optB88-vdW single point on a slab in our DFT code, with a search for lower electronic states, 2 runs (54 to 65 atoms): 50 to 105 s each on 16 vCPUs (Intel Xeon).", "RPBE single point on a slab in our DFT code, with a search for lower electronic states, 2 runs (54 to 65 atoms): 15 to 16 s each on 16 vCPUs (AMD EPYC).", "searches for saddles and their ends with a learned potential, and not DFT (65 atoms): 10 s on one shared H100.", "rev-vdW-DF2 force constants of an adsorbate by finite differences in our DFT code, 2 runs (65 atoms): 275 to 487 s each on 16 vCPUs (Intel Xeon)."]}